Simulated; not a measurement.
{"formula": "Li3Al2RhO6", "space_group": "C2/m", "property": "band gap", "method": {"name": "HSE06, without phonons or spin–orbit coupling, but for the values that name the coupling", "program": "dft", "known_error": "In our tests on 13 compounds of Ru, Rh or Os without moments, to which it gave under 2.3 eV, HSE06's gap was always wider than the measured one, by 0.35 eV on average."}, "notes": ["If this gap lies between the filled and the empty d levels of Rh, excitations within that shell can absorb light far below it.", "HSE06's band edges were sought on its k-mesh, at points where the ground state's bands lie at or near their edges, and where its own levels pointed to a narrower gap. So a place that symmetry doesn't fix is usually taken from those bands, and is only rough.", "Coordinates of k are in the reciprocal axes of the conventional cell."], "structure": {"cell": {"a": 4.969, "b": 8.612, "c": 5.03, "beta": 109.29}, "sites": [["Li", "2a", 0, 0, 0], ["Li", "4g", 0, 0.3358, 0], ["Al", "4h", 0, 0.167, 0.5], ["Rh", "2d", 0, 0.5, 0.5], ["O", "4i", 0.2201, 0, 0.7217], ["O", "8j", 0.2492, 0.1769, 0.2801]], "relaxed_in": "r²SCAN", "starting_structure": "a calculated one, made by putting other elements into a structure from the Materials Project or the Crystallography Open Database and relaxing it with the learned potential PET-OMat"}, "values": {"band_gap_eV": 4.44, "gap_type": "indirect", "valence_top_at": "zone-boundary point k = (0.5, 0.5, 0)", "conduction_bottom_at": "near k = (0.35, 0, −0.26)", "least_direct_gap_eV": 4.58, "least_direct_gap_at": "zone-boundary point k = (0, 1, 0.5)", "band_gap_with_spin_orbit_eV": 4.43}, "ground_state": {"method": "r²SCAN", "program": "dft", "energy_above_hull_meV_per_atom": 0, "band_gap_eV": 2.82, "magnetic_order": "none"}, "notes_on_the_results": {"notes": ["The gap with spin–orbit coupling is HSE06's, less the 0.01 eV that the coupling takes from the gap in r²SCAN on this structure."]}, "run_times": {"this_property": ["HSE06 single point with band energies (12 atoms, 100 k-points, bands at 7 k-points): 20 s on 16 vCPUs (Intel Xeon).", "r²SCAN+SOC single point with band energies (12 atoms, 100 k-points, with a search for the band edges over many further k-points): 12 s on 16 vCPUs (Intel Xeon).", "Together these used 8.5 vCPU-minutes.", "Of these, the runs added for a study of the band edges with spin–orbit coupling (methods run: r²SCAN+SOC) used 3.2 vCPU-minutes.", "A calculation may also rest on runs that weren't added for it."]}}